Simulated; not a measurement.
{"formula": "Co3Ir2", "space_group": "R-3m", "property": "magnetic ground state among collinear orders", "method": {"name": "r²SCAN", "program": "dft", "known_error": "On metals of V to Ni other than oxides and halides in our tests, it told rightly whether a magnet has a net moment or is an antiferromagnet in 82 of 96, made strong magnets' net moments 14% too large on average, and gave moments to 13 of 22 that have no magnetic order. Its competing phases and elements may have used any of our builds. Put on one zero, their energies agreed within 0.13 meV per atom in nine of ten, but about one magnetic run in fifty ended in another state."}, "notes": ["The moments are spins alone, and a site's is that within a sphere whose radius is about 0.4 of its atom's shortest bond.", "A label such as Co1 counts that element's sites, in the structure's order.", "The values with spin–orbit coupling rest on a further run, with no atom moved and the spins started along c. All the others leave it out.", "Moments that are too large can reverse the polarisation's sign, as they do in iron.", "r²SCAN puts the magnetic metals Cr, Fe and Co too low in energy beside many of their compounds, so one that has been made can seem unstable, most of all where that element is among its competing phases.", "In our tests r²SCAN made most magnetic metals' net moments too large, a few by over half. A weak moment can be several times too large, and even a large one may not be real."], "caution": "Some of these results are doubtful; see the notes after them.", "structure": {"cell": {"a": 2.636, "c": 31.312}, "sites": [["Co", "3a", 0, 0, 0], ["Co", "6c", 0, 0, 0.1974], ["Ir", "6c", 0, 0, 0.4008]], "relaxed_in": "r²SCAN", "starting_structure": "a calculated one from the Alexandria database"}, "values": {"magnetic_order": "ferromagnetic", "kind_of_order_is_decided_in_this_method": true, "net_moment_μB_per_formula_unit": 6.89, "magnetisation_T": 1.28, "site_moments_μB": {"Co1": 2.1, "Co2": 2.08, "Ir": 0.49}, "spin_polarisation_at_fermi_level_percent": -62, "with_spin_orbit": {"sizes_of_spin_moments_μB": {"Co": 2.08, "Ir": 0.48}, "net_spin_moment_μB_per_formula_unit": 6.85}, "without_it_on_the_same_k_points": {"sizes_of_spin_moments_μB": {"Co": 2.09, "Ir": 0.55}, "net_spin_moment_μB_per_formula_unit": 7.05}, "list_of_orders": [{"order": "parallel spins", "energy_meV_per_magnetic_atom": 0}, {"order": "spins opposed in none of the Co2–Co2 pairs at 2.46 Å and all of the Co1–Co2 pairs at 4.52 Å", "energy_meV_per_magnetic_atom": 23}, {"order": "spins opposed in 1/6 of the Co2–Co2 pairs at 2.46 Å and 1/3 of the Co1–Co2 pairs at 4.52 Å", "energy_meV_per_magnetic_atom": 129}, {"order": "spins opposed in all of the Co2–Co2 pairs at 2.46 Å and none of the Co1–Co2 pairs at 4.52 Å", "energy_meV_per_magnetic_atom": 154}]}, "ground_state": {"method": "r²SCAN", "program": "dft", "energy_above_hull_meV_per_atom": 58}, "notes_on_the_results": {"notes": ["By their coarse meshes of k-points, the list's energies can be several meV off.", "The polarisation is averaged over about 0.1 eV, and is negative since it favours the minority spin.", "This is the lowest state found from 13 collinear starts. The list's distances and energies, per Co, are from rougher runs with fewer k-points, on the structure relaxed from parallel spins. With the two compared states relaxed and with the full k-points, the best other state lies 17.5 meV per Co higher. The list leaves out further states, from +166 up."]}}